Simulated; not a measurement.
{"formula": "MgCdZn2Se4", "space_group": "I-42m", "property": "Seebeck coefficient against doping and temperature", "of": {"carriers": "holes"}, "method": {"name": "Boltzmann equation at a constant relaxation time, on HSE06's bands with spin–orbit coupling, as our own script fitted them to its levels and r²SCAN's", "program": "The DFT code and BoltzTraP2 26.3.1"}, "notes": ["BoltzTraP2 interpolated the bands from 93 k-points that symmetry leaves distinct, and misses further points near the edges by about 1 meV.", "Each mass is that of one parabolic band with as many holes and the same conductivity or Seebeck coefficient.", "The values without an axis are for grains of all orientations side by side.", "While one sign of carrier conducts, the coefficient depends on how the relaxation time changes with energy, and not on its length. The second set of values has scattering in proportion to the density of states, which in doped crystals missed measurements by more, nearly always falling short, and sometimes had the wrong sign.", "Doping only moves the Fermi level in the static crystal's bands, which is crude at 10²¹ per cm³. Phonon drag and polarons are left out, and whether the crystal can be so doped or so heated isn't calculated.", "The remaining notes are on the crystal's structure and ground state.", "The gap in r²SCAN+rVV10 is typically 20 to 30% too narrow, by our tests."], "caution": "Some of these results are doubtful; see the notes after them.", "structure": {"cell": {"a": 5.795, "c": 11.774}, "sites": [["Mg", "2a", 0, 0, 0], ["Cd", "2b", 0, 0, 0.5], ["Zn", "4d", 0, 0.5, 0.25], ["Se", "8i", 0.2438, 0.2438, 0.1343]], "relaxed_in": "r²SCAN+rVV10", "starting_structure": "a calculated one from the Alexandria database"}, "values": {"net_doping_per_cm3": [1e+18, 1e+19, 1e+20, 1e+21], "seebeck_coefficient_microvolt_per_K": {"300 K": [513, 321, 152, 50], "600 K": [627, 430, 241, 98], "900 K": [693, 495, 302, 138]}, "seebeck_coefficient_with_scattering_by_density_of_states_microvolt_per_K": {"300 K": [399, 217, 94, 21], "600 K": [537, 342, 166, 46], "900 K": [607, 410, 221, 73]}, "seebeck_coefficient_by_axis_microvolt_per_K": {"a": {"300 K": [508, 317, 152, 51], "600 K": [627, 430, 242, 99], "900 K": [694, 496, 303, 139]}, "c": {"300 K": [524, 329, 153, 48], "600 K": [628, 430, 240, 96], "900 K": [692, 494, 300, 136]}}, "conductivity_over_relaxation_time_1e18_per_ohm_m_s": {"300 K": [0.033, 0.33, 3.2, 27], "600 K": [0.031, 0.3, 3.0, 27], "900 K": [0.028, 0.28, 2.8, 26]}, "conductivity_over_relaxation_time_by_axis_1e18_per_ohm_m_s": {"a": {"300 K": [0.035, 0.34, 3.2, 28], "600 K": [0.031, 0.31, 3.0, 27], "900 K": [0.029, 0.29, 2.9, 26]}, "c": {"300 K": [0.031, 0.31, 3.1, 26], "600 K": [0.029, 0.29, 2.9, 25], "900 K": [0.027, 0.27, 2.7, 24]}}, "fermi_level_below_the_valence_band_top_eV": {"300 K": [-0.08, -0.01, 0.07, 0.25], "600 K": [-0.23, -0.11, 0.02, 0.24], "900 K": [-0.41, -0.23, -0.04, 0.21]}, "conductivity_mass_in_electron_masses": {"300 K": [0.84, 0.85, 0.89, 1.0], "600 K": [0.92, 0.93, 0.94, 1.1], "900 K": [0.99, 0.99, 1.0, 1.1]}, "seebeck_mass_in_electron_masses": {"300 K": [1.2, 1.2, 1.3, 1.7], "600 K": [1.4, 1.4, 1.5, 1.8], "900 K": [1.6, 1.6, 1.6, 1.8]}, "highest_power_factor_over_relaxation_time_1e10_W_per_m_K2_s": {"300 K": 7.6, "600 K": 26, "900 K": 49}, "doping_at_that_power_factor_per_cm3": {"300 K": 2e+20, "600 K": 1e+21, "900 K": 1e+21}, "seebeck_coefficient_at_that_power_factor_microvolt_per_K": {"300 K": 118, "600 K": 98, "900 K": 138}, "with_a_coefficient_of_at_least_100_microvolt_per_K": {"highest_power_factor_over_relaxation_time_1e10_W_per_m_K2_s": {"600 K": 25}, "doping_at_that_power_factor_per_cm3": {"600 K": 9e+20}, "seebeck_coefficient_at_that_power_factor_microvolt_per_K": {"600 K": 101}}, "gap_of_these_bands_eV": 2.31}, "ground_state": {"method": "r²SCAN+rVV10", "program": "dft", "energy_above_hull_meV_per_atom": 22, "magnetic_order": "none"}, "notes_on_the_results": {"notes": ["The bands are r²SCAN's, corrected by a fit to HSE06's own levels at 39 k-points. Near the edges the fit misses a point that is left out of it by about 1 meV, on average.", "The bands have a gap of 2.31 eV, against a gap of 1.84 eV in r²SCAN with spin–orbit coupling.", "Within 0.3 eV of their top, the valence bands have maxima at Γ (one valley) and at Γ (one valley, 0.04 eV lower).", "The highest power factor is sought among the dopings of 10¹⁷ to 10²¹ per cm³ that give the coefficient the carriers' own sign, and leave the Fermi level within 0.5 eV of the gap. At 600 and 900 K it is still rising at one of those limits. At 600 K its coefficient is under 100 μV/K in size, so the carriers' own conduction of heat would leave a poor thermoelectric."], "on_the_method": {"known_error": "In our only tests with gaps over 1 eV in r²SCAN, on three oxides and TiCoSb, whose gaps reach 2.2 eV, it fell short of all 14 measured coefficients, typically by a third."}}, "run_times": {"this_property": ["r²SCAN single point, 2 runs (8 atoms): 9 s (75 k-points) and 13 s (200 k-points) on 4 vCPUs (AMD EPYC).", "r²SCAN single point with band energies, 2 runs (8 atoms, 75 k-points): 9 s (bands at 3 k-points) and 21 s (bands at 49 k-points) on 4 vCPUs (AMD EPYC).", "r²SCAN+SOC single point with band energies, 3 runs (8 atoms, 75 k-points): from 16 s (bands at 20 k-points) to 25 s (bands at 27 k-points) on 16 vCPUs (AMD EPYC), summing to 65 s.", "r²SCAN+SOC single point with band energies, 2 runs (8 atoms, 75 k-points): 27 s (bands at 5 k-points) and 35 s (bands at 12 k-points) on 4 vCPUs (AMD EPYC).", "Gaussian-process model of a hybrid's correction to the bands, 3 runs: 2 s each on 4 vCPUs (AMD EPYC), summing to 6 s.", "HSE06+SOC single point with band energies, 2 runs (8 atoms, 16 k-points, light settings): 3.2 min (bands at 19 k-points) and 3.4 min (bands at 15 k-points) on 16 vCPUs (AMD EPYC).", "BoltzTraP2, band interpolation and Boltzmann transport (8 atoms, 12 bands, 93 irreducible k-points): 14 s on 4 vCPUs (AMD EPYC).", "BoltzTraP2, band interpolation and search for valleys (8 atoms, 12 bands, 93 irreducible k-points): 11 s on 4 vCPUs (AMD EPYC).", "Together these used 2.2 vCPU-hours."]}}